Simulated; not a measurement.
{"formula": "KGdCuO3", "space_group": "C2/m", "property": "band gap", "method": {"name": "HSE06, without phonons or spin–orbit coupling", "program": "dft", "known_error": "In our tests on 44 magnetic insulators of 3d metals, HSE06 missed the measured gap, mostly an edge of absorption, by 0.7 eV on average, and was usually too wide."}, "notes": ["Whether the gap is direct is judged in the zone of the magnetic cell, which is twice as large as the crystal's primitive cell and folds its bands.", "Excitations within a partly filled d shell can absorb light far below this gap.", "HSE06 with spin–orbit coupling isn't set up here for magnets.", "The remaining notes are on the crystal's structure and ground state.", "r²SCAN can choose the wrong magnetic order, or give one to a crystal that really has none."], "structure": {"cell": {"a": 12.83, "b": 3.831, "c": 7.252, "beta": 104.59}, "sites": [["K", "4i", 0.1435, 0, 0.0628], ["Gd", "4i", 0.1501, 0, 0.5768], ["Cu", "4i", 0.4924, 0, 0.7123], ["O", "4i", 0.0072, 0, 0.3005], ["O", "4i", 0.3343, 0, 0.632], ["O", "4i", 0.3527, 0, 0.231]], "relaxed_in": "r²SCAN", "starting_structure": "a calculated one, made by putting other elements into a structure from the Materials Project or the Crystallography Open Database and relaxing it with the learned potential PET-OMat"}, "values": {"band_gap_eV": 3.53, "gap_type": "indirect", "least_direct_gap_eV": 3.56, "band_gap_with_spin_orbit_eV": null}, "ground_state": {"method": "r²SCAN", "program": "dft", "energy_above_hull_meV_per_atom": 0, "band_gap_eV": 1.25, "magnetic_order": "antiferromagnetic"}, "run_times": {"this_property": ["HSE06 single point with band energies (24 atoms, 3×3×3 k-mesh, bands at 7 k-points, spin-polarised): 90 s on 16 vCPUs (Intel Xeon)."]}}